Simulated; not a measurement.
{"formula": "AgFeSe2", "space_group": "I-42d", "property": "relaxed structure and ground state", "method": {"name": "rVV10", "program": "VASP 6.6.1", "in_general": "The crystal is relaxed with density functional theory in VASP, a plane-wave PAW code, using rVV10, a nonlocal van der Waals functional, with spin. DFT starts from a learned potential's guess (PET-MAD or PET-OMat) where that lies near the starting structure, and from the starting structure too where the guess goes far. A few collinear magnetic orders are tried wherever a moment survives, and the relaxation keeps the starting symmetry unless such an order lowers it. All this is at 0 K, for perfectly ordered crystals, without zero-point energy, spin–orbit coupling or a Hubbard U. VASP gives the energies, forces and stresses, and our own optimiser moves the atoms and the cell, with the stress corrected for the finite cutoff.", "caveats": ["This functional's exchange is a GGA's, which makes a magnetic insulator's gap far too narrow, or closes it. In our test rev-vdW-DF2 gave NiCl₂ 1.0 eV, where HSE06 gave 4.2.", "The ground state's runs didn't search the filling of the open d or f shell, so a state of lower energy, perhaps with a gap, may have been missed."]}, "notes": ["This functional's exchange is a GGA's, which makes a magnetic insulator's gap far too narrow, or closes it. In our test rev-vdW-DF2 gave NiCl₂ 1.0 eV, where HSE06 gave 4.2."], "values": {"volume_Å3_per_atom": 24.45, "density_g_per_cm3": 5.46, "formation_energy_eV_per_atom": -0.123, "band_gap_eV": 0.06, "least_direct_gap_eV": 0.4, "magnetic_order": "antiferromagnetic", "net_spin_moment_μB_per_formula_unit": 0.0, "largest_atomic_spin_moment_μB": 3.04}, "structure": {"cell": {"a": 5.958, "c": 11.018}, "sites": [["Ag", "4a", 0, 0, 0], ["Fe", "4b", 0, 0, 0.5], ["Se", "8d", 0.2929, 0.25, 0.125]], "relaxed_in": "rVV10", "starting_structure": "a calculated one from the Alexandria database", "before_relaxation": {"space_group": "I-42d", "cell": {"a": 5.92, "c": 11.084}, "sites": [["Ag", "4a", 0, 0, 0], ["Fe", "4b", 0, 0, 0.5], ["Se", "8d", 0.2869, 0.25, 0.125]]}}, "notes_on_the_results": {"notes": ["Relaxed AgFeSe₂: space group I-42d, 8 atoms in the primitive cell, 24.45 Å³ per atom, 5.46 g/cm³", "Neighbours: Ag has 4 Se at 2.68 Å [AgSe₄ tetrahedron, angles 105 to 118°]. Fe has 4 Se at 2.37 Å [FeSe₄ tetrahedron]. Se has 2 Fe at 2.37 Å (117° apart) and 2 Ag at 2.68 Å.", "Formation energy: −0.123 eV per atom, from fcc Ag (space group Fm-3m), ferromagnetic bcc Fe (space group Im-3m) and trigonal Se (space group P3_121).", "Magnetism: antiferromagnetic, with no net moment. Spins are opposed in all of the Fe–Fe pairs at 4.06 Å. The spins form alternating (001) layers, 2.8 Å apart. The moments within atomic spheres, whose radii are about 0.4 of each atom's shortest bond and so grow with it, are Fe ±3.04 μB.", "This is the lowest state found from 11 collinear starts. On the structure relaxed from parallel spins, rougher runs with fewer k-points give the states these energies in meV per Fe, by the share of Fe–Fe pairs that are opposed: this order (all at 4.05 Å and none at 5.92 Å), −396; 3/4 at 4.05 Å and half at 5.92 Å, −320; half at 4.05 Å and all at 5.92 Å, −207; half at 4.05 Å and none at 5.92 Å, −196; parallel, 0. With each relaxed and with the full k-points, this state lies 396 meV per Fe below parallel spins. The list leaves out further states, from −87 up.", "Band gap (rVV10): 0.06 eV, indirect, from the zone-boundary point k = (0.5, 0.5, 0) to the zone-boundary point k = (0, 0, 1). The least direct gap is 0.40 eV, at the zone-boundary point k = (0, 0, 1). Here k is in the reciprocal axes of the conventional cell."]}, "run_times": {"this_calculation": ["The learned potential PET-OMat, first guess at the structure, which DFT may not use (8 atoms): 9 s on 4 vCPUs (AMD EPYC).", "VASP, rVV10 single point, 12 runs (8 atoms): from 41 s (147 k-points, light settings) to 4.3 min (245 k-points, spin-polarised) on 16 vCPUs, summing to 27 min.", "VASP, rVV10 single point, 4 runs (16 atoms, 64 k-points, spin-polarised, light settings): 3.4 to 4.2 min each on 32 vCPUs, summing to 15 min.", "The learned potential PET-OMat, finite-difference Hessian to precondition DFT's relaxation, 2 runs (8 atoms): 8 to 9 s each on 4 vCPUs (AMD EPYC).", "VASP, rVV10 relaxation, 2 runs (8 atoms, spin-polarised): 7.9 min (75 k-points, 4 steps) and 17 min (5×5×5 k-mesh, 7 steps) on 16 vCPUs (Intel Xeon).", "VASP, rVV10 single point with band energies (8 atoms, 5×5×5 k-mesh, bands at 116 k-points, spin-polarised): 5.2 min on 16 vCPUs (Intel Xeon).", "Together these used 23 vCPU-hours."]}}